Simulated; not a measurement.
{"formula": "Hf2CuSi", "space_group": "P2_1/m", "property": "optical response and colour of a metal", "method": {"name": "r²SCAN", "program": "dft", "known_error": "In our tests on 21 metals, its reflectance near 633 nm missed the measured one by 4 percentage points in the median, but by 19 to 28 in copper, TiN and AuAl₂, and in an earlier test by 38 in VN."}, "notes": ["The spectrum is that of independent particles, without local fields or spin–orbit coupling. The free electrons' damping isn't calculated, but taken as 0.1 eV. The transitions between bands are smeared by 0.1 eV, and their lifetimes, which would smooth peaks and dips, are left out.", "A reflectance is a flat surface's at normal incidence, and the colour is that of its mirror reflection in daylight. They and ε are means over polarisations. The film is free-standing and has that mean ε, and the sunlight is AM1.5G. The sphere is far smaller than the wavelength, and a value for a range is a mean over photon energy.", "r²SCAN puts the filled d bands of Cu too high, so any transitions from them begin too low, in a true metal by some tenths of an eV.", "The lowest plasmon is taken as the first energy at which ε₁ rises through zero with an ε₂ under 2, or under 5 if that zero is sharp. The strongest peak of energy loss can lie far higher. Over 8 eV ε₁ often grazes zero, so the plasmon can be many eV wide, and another zero could have counted. Its energy hasn't been tested against measurement."], "values": {"unscreened_plasma_energy_of_free_electrons_eV": 3.8, "least_unscreened_plasma_energy_over_polarisations_eV": 2.9, "polarisation_of_plasmon_and_onset": "in the direction in which the crystal conducts best", "lowest_plasmon_eV": 17.53, "interband_onset_eV": null, "reflectance_percent": {"450 nm": 35, "550 nm": 46, "633 nm": 49, "650 nm": 50}, "permittivity_at_633_nm": {"ε1": -1.5, "ε2": 14}, "interband_ε2": {"0.5 eV": 58, "0.75 eV": 40, "1 eV": 30, "1.25 eV": 22, "1.5 eV": 16, "2 eV": 13, "3 eV": 9.3, "5 eV": 8.6}, "plasmonic_quality_−ε1/ε2_at_633_nm": 0.11, "colour_CIELAB": {"L*": 73, "a*": 0, "b*": 11, "C*": 11}, "sunlight_absorbed_by_an_opaque_piece_percent": 46, "daylight_through_a_10_nm_film_percent": 37, "width_of_hyperbolic_range_eV": 0.0, "absorption_of_a_small_sphere_in_water_um2_per_um3": {"400 to 700 nm": 20, "700 to 1350 nm": 7.1}, "mean_interband_ε2_from_800_to_2500_nm": 31}, "structure": {"cell": {"a": 5.283, "b": 3.677, "c": 7.568, "beta": 110.81}, "sites": [["Hf", "2e", 0.2076, 0.25, 0.4242], ["Hf", "2e", 0.2089, 0.25, 0.93], ["Cu", "2e", 0.6473, 0.25, 0.7878], ["Si", "2e", 0.6494, 0.25, 0.2886]], "relaxed_in": "r²SCAN", "starting_structure": "a calculated one from the Alexandria database"}, "ground_state": {"method": "r²SCAN", "program": "dft", "energy_above_hull_meV_per_atom": 55, "magnetic_order": "none"}, "notes_on_the_results": {"notes": ["The free electrons' plasma energy is 3.80 eV (4.8 along b, 3.5 at 7° from a and 2.9 nearly perpendicular to the ab plane). The plasmon is given for light polarised in the direction in which the crystal conducts best. That polarisation's ε₁ first rises through zero at 2.00 eV, but with an ε₂ of 9.1 that is too damped to count as a plasmon. The lowest zero that is sharp, or has little loss, is the plasmon at 17.53 eV.", "For light polarised in the direction in which the crystal conducts best, the ε₂ of the transitions between bands is already over 1 at 0.3 eV, the lowest energy that is looked at, so no onset is given. A clear window, in which it stays under 1 just above the plasmon, is looked for only where the plasmon lies under 5 eV.", "At 633 nm, by axis, ε is −5.1 + 20i nearly perpendicular to the bc plane, −0.84 + 9.2i along b and 1.3 + 13i at 4° from c. Depending on the polarisation, the reflectance runs from 43 to 59%, a contrast of 16 points.", "The absorption of a small sphere of it in water has no strong, clear peak between 0.5 and 5 eV, but rises to 42 μm² per μm³ by 5 eV. The sphere's plasmon needs ε₁ near −3.5 and a small ε₂.", "From 1.46 eV to 2.61 eV, ε₁ is negative for one polarisation and positive for another, and that is the widest of several such stretches. But to count as hyperbolic it has to be larger in size than ε₂ in both, and no such range is 0.05 eV wide. Within that stretch it comes nearest at 1.64 eV, where ε is −5.8 + 12i along b and 5.5 + 18i nearly perpendicular to the bc plane."]}, "run_times": {"this_property": ["r²SCAN single point with independent-particle optics (8 atoms, 420 k-points, 210-point k-mesh for the optics, 140 bands, k·p interpolation between the k-points): 2.0 min on 4 vCPUs (AMD EPYC)."]}}